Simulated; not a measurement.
{"fragment": "Co(CH2CHCH2)", "formula": "CoC3H5", "face": "CoSi₂(111)", "about": "Part of a network of reactions for the thermal atomic layer deposition of CoSi2 on itself. The slab was cut from the crystal at rev-vdW-DF2's lattice (a = 5.349 Å), and is 10.7 Å thick, with its lowest 50% of atoms held and Si outermost. In rev-vdW-DF2 it had the lowest surface energy of 18 endings of 9 low-index faces that aren't polar, each in its smallest cell, at chemical potentials midway between those of the film's equilibria with its two neighbouring solids. In rev-vdW-DF2's tests of this slab with Cl, CO and an adatom, a finer k-mesh than the energies' moved an energy of adsorption by up to 0.02 eV (1.6%), a wider cell (where the site was the same) by 0.01 eV (1.2%), and more held layers by 0.09 eV (7.5%), where the percentages are of those energies' mean size.", "method": "Plane-wave PAW DFT. rev-vdW-DF2 made the structures and vibrations, from starts that learned potentials proposed, and r²SCAN+rVV10, optB88-vdW and RPBE are single points on those structures. optB88-vdW is close kin to rev-vdW-DF2, so their agreement shows little, and RPBE has no dispersion, so it binds large fragments too weakly. A star marks what is adsorbed. Each fragment is alone in its cell on a clean face, where a film that grows is crowded and rough. Energies are electronic, with no zero-point energy unless they say so. The slab is Co36Si72, with its lowest 54 atoms held, in a cell of 1.12 nm² by 27.5 Å, with a dipole correction. Its k-mesh is 2×2 shifted for structures and 3×3 shifted for energies, which are extrapolated from a Gaussian smearing of 0.2 eV. Each energy had a search for lower electronic states. rev-vdW-DF2's also tested for a magnet, and the other methods have spin only where it found one. Free molecules and solids were relaxed in rev-vdW-DF2 too, in cells and meshes of their own, and each method has one cutoff for them and the slab. Atoms count as bonded within 1.22 times the sum of their covalent radii plus 0.1 Å, and hollows of different stacking aren't told apart. Wavenumbers are with the slab held still, so by the reduced mass the stretch of a bond to one of its atoms is too low, by up to about half where that atom is much the lighter.", "search": "The learned potential PET-MAD relaxed 112 starts, which were made by docking it at random sites. It then tried 64 changes to the lowest. Another learned potential relaxed 144 more starts. DFT relaxed 3 of the proposed structures.", "known_errors": ["Against 9 binding energies of H, O and small molecules on Ru, Rh and Ir, derived from measurements, the mean absolute error was 0.33 eV (29% of the mean size) in rev-vdW-DF2, 0.49 (43%) in r²SCAN+rVV10, 0.33 (29%) in optB88-vdW and 0.29 (25%) in RPBE. In rev-vdW-DF2, all of them were too strong. RPBE's error is mostly that of NH₃ and two alkanes, which it binds too weakly or not at all. In rev-vdW-DF2, 7 differences between them of over 0.2 eV (0.61 on average) were 25% off, and 100% had the right sign. So rev-vdW-DF2 missed our pass mark (0.2 eV and 25%, with differences under 50% off and 85% right in sign). Trends between faces are barely tested. No measured case had a halogen, a precursor or a large ligand, or was on Mo or a compound.", "In all 26 whole reactions that were checked against tabulated enthalpies (of metal halides, carbonyls and RuO₄), all four methods put the way from the gaseous precursor to the film too far uphill, by a mean 1.6 to 1.9 eV a molecule (47% to 57% of the mean size). Their spread doesn't show this error, and how it's shared among the steps is unknown.", "A random 75 early fragments were searched again, about three times as hard and from another seed. In rev-vdW-DF2 that found a state over 0.1 eV lower (3% of a mean formation energy) in 6 of them, by at most 0.8 eV. The larger ones among them had had about 50 to 65 starts on PET-MAD, where later ones have 112."], "first_starts_that_became_something_else_on_PET-MAD": {"CoH(CH2CHCH)*": 1}, "formation_energy_eV": {"reaction": "Co(solid) + 3 CH4(g) → Co(CH2CHCH2)* + 3.5 H2(g)", "rev-vdW-DF2": 1.66, "r²SCAN+rVV10": 2.02, "optB88-vdW": 1.72, "RPBE": 2.45, "range": "0.79 eV, 40% of their mean size (0.36 eV without RPBE)", "signs": "agree"}, "in_rev-vdW-DF2": {"bonded": "Co to 3 Co and 4 Si", "bonds_to_the_slab_Å": {"Co1–Si(s)": [2.32, 2.32, 2.34, 2.37], "Co1–Co(s)": [2.65, 2.65, 2.66]}, "own_bonds_Å": {"Co1–C2": 2.11, "C2–H3": 1.09, "C2–H4": 1.09, "Co1–C5": 1.99, "C2–C5": 1.42, "C5–H6": 1.09, "Co1–C7": 2.12, "C5–C7": 1.42, "C7–H8": 1.09, "C7–H9": 1.09}, "bader_charge_e": -0.13, "bader_charges_e": {"Co1": 0.03, "C2": -0.15, "H3": 0.04, "H4": 0.04, "C5": -0.08, "H6": 0.05, "C7": -0.15, "H8": 0.04, "H9": 0.04}, "work_function_eV": {"clean": 5.15, "with_it": 4.51}, "d_band_centre_of_the_bonded_atoms_when_clean_eV": -1.26, "largest_move_of_a_slab_atom_Å": 0.09, "wavenumbers_cm-1": "45 79 84 165 203 208 341 391 410 563 764 781 890 923 934 954 996 1166 1210 1367 1448 1455 3021 3021 3071 3112 3113", "poses_and_their_eV_above_it_on_the_structures_mesh": [["Co to 3 Co and 4 Si", 0.0], ["Co to 3 Co and 4 Si; C to 1 Si", 0.17]], "structure_Å": "Co1 0.00 0.00 0.84; C2 1.20 0.23 2.57; H3 2.13 -0.33 2.66; H4 1.27 1.29 2.81; C5 -0.04 -0.44 2.78; H6 -0.08 -1.51 3.02; C7 -1.22 0.31 2.55; H8 -2.19 -0.18 2.64; H9 -1.21 1.38 2.79; Si(s) 0.00 -0.01 -1.53; Co(s) -1.86 -1.10 -0.69; Co(s) 0.01 2.17 -0.69; Co(s) 1.87 -1.09 -0.69; Si(s) 1.89 1.11 0.07; Si(s) -1.89 1.10 0.06; Si(s) 0.00 -2.22 0.09"}, "run_times": ["a search for a fragment's poses with the learned potential PET-MAD (117 atoms): 966 s on 16 vCPUs (AMD EPYC).", "relaxations with a learned potential, and not DFT (117 atoms): 22 s on one shared H100.", "rev-vdW-DF2 relaxation of a slab, 4 runs (108 to 117 atoms): 32 to 280 s each on 16 vCPUs (AMD EPYC).", "rev-vdW-DF2 single point on a slab, with a search for lower electronic states, 3 runs (108 to 117 atoms): 19 to 380 s each on 16 vCPUs (AMD EPYC).", "r²SCAN+rVV10 single point on a slab, with a search for lower electronic states, 2 runs (108 to 117 atoms): 115 to 234 s each on 16 vCPUs (AMD EPYC).", "optB88-vdW single point on a slab, with a search for lower electronic states, 2 runs (108 to 117 atoms): 45 to 98 s each on 16 vCPUs (AMD EPYC).", "RPBE single point on a slab, with a search for lower electronic states, 2 runs (108 to 117 atoms): 34 to 66 s each on 16 vCPUs (AMD EPYC).", "rev-vdW-DF2 force constants of an adsorbate by finite differences in the DFT code, 2 runs (117 atoms): 540 to 700 s each on 16 vCPUs (AMD EPYC)."]}